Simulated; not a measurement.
{"formula": "TiFeRhAl", "space_group": "F-43m", "property": "Seebeck coefficient against doping and temperature", "of": {"carriers": "electrons"}, "method": {"name": "Boltzmann equation at a constant relaxation time, on r²SCAN's bands with spin–orbit coupling", "program": "The DFT code and BoltzTraP2 26.3.1", "known_error": "In our tests on 18 doped crystals with gaps under 1 eV in r²SCAN, it missed 76 measured coefficients by 24 μV/K in the median, and nine in ten by under 100."}, "notes": ["BoltzTraP2 interpolated the bands from 172 k-points that symmetry leaves distinct, and misses further points near the edges by about 2 meV.", "In an intermetallic compound of a transition metal, HSE06 can make the gap far too wide.", "The undoped values hang on the gap, and the coefficient above all on the assumption that electrons and holes have the same relaxation time. At 300 K they hold only for a perfect crystal, since a real one's defects can outnumber so few carriers.", "Each mass is that of one parabolic band with as many electrons and the same conductivity or Seebeck coefficient. Those are of the electrons alone, and count the undoped crystal's own among them.", "While one sign of carrier conducts, the coefficient depends on how the relaxation time changes with energy, and not on its length. The second set of values has scattering in proportion to the density of states, which in doped crystals missed measurements by more, nearly always falling short, and sometimes had the wrong sign.", "Doping only moves the Fermi level in the static crystal's bands, which is crude at 10²¹ per cm³. Phonon drag and polarons are left out, and whether the crystal can be so doped or so heated isn't calculated.", "The remaining notes are on the crystal's structure and ground state.", "In an intermetallic compound, boride, carbide or silicide of a transition metal, the gap in r²SCAN can be too wide as well as too narrow."], "caution": "Some of these results are doubtful; see the notes after them.", "values": {"net_doping_per_cm3": [1e+18, 1e+19, 1e+20, 1e+21], "seebeck_coefficient_microvolt_per_K": {"300 K": [-678, -492, -295, -106], "600 K": [42, -206, -353, -169], "900 K": [51, 21, -222, -209]}, "seebeck_coefficient_with_scattering_by_density_of_states_microvolt_per_K": {"300 K": [-514, -460, -266, -83], "600 K": [309, 256, -254, -132], "900 K": [216, 217, 135, -147]}, "conductivity_over_relaxation_time_1e18_per_ohm_m_s": {"300 K": [0.039, 0.39, 3.9, 35], "600 K": [0.61, 0.64, 3.2, 29], "900 K": [3.3, 3.2, 3.9, 25]}, "undoped_seebeck_coefficient_microvolt_per_K": {"300 K": 114, "600 K": 69, "900 K": 55}, "undoped_seebeck_coefficient_with_scattering_by_density_of_states_microvolt_per_K": {"300 K": 585, "600 K": 309, "900 K": 216}, "undoped_conductivity_over_relaxation_time_1e18_per_ohm_m_s": {"300 K": 0.0069, "600 K": 0.63, "900 K": 3.3}, "undoped_carriers_of_each_sign_per_cm3": {"300 K": 6.4e+16, "600 K": 6.6e+18, "900 K": 4.1e+19}, "fermi_level_above_the_conduction_band_bottom_eV": {"300 K": [-0.15, -0.09, -0.03, 0.06], "600 K": [-0.25, -0.21, -0.11, 0.03], "900 K": [-0.28, -0.27, -0.2, -0.02]}, "conductivity_mass_in_electron_masses": {"300 K": [0.73, 0.73, 0.73, 0.8], "600 K": [0.87, 0.87, 0.88, 0.96], "900 K": [1.1, 1.1, 1.1, 1.1]}, "seebeck_mass_in_electron_masses": {"300 K": [4.6, 4.6, 4.5, 3.9], "600 K": [3.9, 3.9, 3.9, 3.6], "900 K": [3.6, 3.6, 3.6, 3.5]}, "highest_power_factor_over_relaxation_time_1e10_W_per_m_K2_s": {"300 K": 48, "600 K": 84, "900 K": 110}, "doping_at_that_power_factor_per_cm3": {"300 K": 4e+20, "600 K": 9e+20, "900 K": 1e+21}, "seebeck_coefficient_at_that_power_factor_microvolt_per_K": {"300 K": -172, "600 K": -175, "900 K": -209}, "gap_of_these_bands_eV": 0.37}, "structure": {"cell": {"a": 5.924}, "sites": [["Ti", "4a", 0, 0, 0], ["Fe", "4c", 0.25, 0.25, 0.25], ["Rh", "4d", 0.75, 0.75, 0.75], ["Al", "4b", 0.5, 0.5, 0.5]], "relaxed_in": "r²SCAN", "starting_structure": "a calculated one from the Open Quantum Materials Database"}, "ground_state": {"method": "r²SCAN", "program": "dft", "energy_above_hull_meV_per_atom": 0, "magnetic_order": "none"}, "notes_on_the_results": {"notes": ["The undoped crystal's own electrons and holes change the coefficient by 10 μV/K or more up to 10¹⁸ per cm³ at 300 K, up to 10¹⁹ at 600 K and up to 10²⁰ at 900 K, and the second set's often at heavier doping and lower temperature too. Those values, of which some even have their sign reversed, hang on the gap, and on giving electrons and holes the same relaxation time. HSE06 gives these bands a gap of 1.28 eV.", "The bands have a gap of 0.37 eV, against a gap of 0.38 eV without spin–orbit coupling.", "Within 0.3 eV of their bottom, the conduction bands have minima at a point near k = (0.65, 0, 0) (6 valleys) and at Γ (one valley, 0.03 eV higher). Here k is in the reciprocal axes of the conventional cell. Valleys with a barrier of under 15 meV between them count as one.", "The highest power factor is sought among the dopings of 10¹⁷ to 10²¹ per cm³ that give the coefficient the carriers' own sign, and leave the Fermi level within 0.5 eV of the gap. At 900 K it is still rising at one of those limits."]}, "run_times": {"this_property": ["r²SCAN+SOC single point with band energies, 4 runs (4 atoms, 7×7×7 k-mesh): from 10 s (bands at 35 k-points) to 16 s (bands at 71 k-points) on 4 vCPUs, summing to 54 s.", "BoltzTraP2, band interpolation and Boltzmann transport (4 atoms, 14 bands, 172 irreducible k-points): 33 s on 4 vCPUs (Intel Xeon).", "BoltzTraP2, band interpolation and search for valleys (4 atoms, 14 bands, 172 irreducible k-points): 43 s on 4 vCPUs (Intel Xeon).", "Together these used 8.7 vCPU-minutes."]}}